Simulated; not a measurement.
{"formula": "La2RhGa8", "space_group": "P4/mmm", "property": "orbital make-up of the electronic states", "method": {"name": "r²SCAN, with Löwdin's projections of the states", "program": "our DFT code", "known_error": "In our tests on 61 crystals, our DFT code and VASP agreed within 0.05 eV on a centre and 1 point on a share nine times in ten, but another choice of orbitals often changes a share by 10 to 60% of itself, and typically moves a centre by 0.1 eV, or by 0.3 for an early metal's d and 0.7 for a metal's p."}, "notes": ["Our DFT code projects the states on free atoms' orbitals, made orthogonal by Löwdin's method, and our own script averages over energy, so counts and shares are approximate.", "A shell's centre is the mean energy of the middle 80% of its filled states, over all its element's atoms, and its marks are the means around their 10% and 90% points. Its count includes its share of the bonds, so a formally empty shell has one too.", "Energies are from the Fermi level, and states are counted down to −12 eV, or −17 for La 5d, Ga 4s and Ga 4p. A shell may have gaps between its marks, so its centre is a mean and needn't be a level. Weight in a distant band can pull a mark far out, and the centre too.", "Densities of states are of both spins, and are converged to about 5%, except beside narrow peaks and in dips. Those at the Fermi level are averaged over about 0.1 eV, so beside a steep edge they take in its tail.", "The rest of the states lies in shells that aren't named, such as most elements' outer s, or in no orbital, as between the atoms. Most metals' empty p shells aren't projected on, so their neighbours' counts and shares take in part of that weight.", "The d shell of La is wide enough to take in part of the neighbours' states, so its weight in the filled states and at the Fermi level can be too high.", "The f shell of La is empty in the free atom, so its count is mixed in from other states, and its weight in the filled states and at the Fermi level depends much on the projection."], "structure": {"cell": {"a": 4.409, "c": 11.528}, "sites": [["La", "2g", 0, 0, 0.3041], ["Rh", "1a", 0, 0, 0], ["Ga", "2e", 0, 0.5, 0.5], ["Ga", "2h", 0.5, 0.5, 0.2938], ["Ga", "4i", 0, 0.5, 0.1142]], "relaxed_in": "r²SCAN", "starting_structure": "a calculated one from the Alexandria database"}, "values": {"filled_shells": {"La 5d": {"electrons_per_atom": 2.6, "centre_eV": -2.6, "lower_mark_eV": -6.5, "upper_mark_eV": -0.5}, "La 4f": {"electrons_per_atom": 0.2, "centre_eV": -1.47, "lower_mark_eV": -4.7, "upper_mark_eV": -0.2}, "Rh 4d": {"electrons_per_atom": 8.3, "centre_eV": -2.9, "lower_mark_eV": -4.9, "upper_mark_eV": -1.4}, "Ga 4s": {"electrons_per_atom": 1.1, "centre_eV": -5.95, "lower_mark_eV": -8.6, "upper_mark_eV": -2.7}, "Ga 4p": {"electrons_per_atom": 1.8, "centre_eV": -3.06, "lower_mark_eV": -9.2, "upper_mark_eV": -0.7}}, "states_at_the_fermi_level_per_eV_per_atom": 0.35, "mean_states_per_eV_per_atom_in_ranges_from_the_fermi_level": {"−1.5 to 0 eV": 0.55, "−0.3 to 0 eV": 0.37, "0 to 0.3 eV": 0.34, "0 to 1.5 eV": 0.43}, "shares_at_the_fermi_level_percent": {"Ga 4p": 50, "La 5d": 22, "Ga 4s": 12, "Rh 4d": 8, "La 4f": 6, "the rest": 3}, "states_at_the_fermi_level_per_eV_per_atom_of_its_element": {"La 5d": 0.41, "La 4f": 0.11, "Rh 4d": 0.3, "Ga 4s": 0.056, "Ga 4p": 0.24}}, "ground_state": {"method": "r²SCAN", "program": "our DFT code", "energy_above_hull_meV_per_atom": 125, "magnetic_order": "none"}, "notes_on_the_results": {"notes": ["Within 1.5 eV of the Fermi level the density of states, per eV and atom and averaged over about 0.1 eV, is highest (0.85) at −1.30 eV. It stays above half of that from −2.12 to −0.78 eV, which reaches beyond those 1.5 eV. Within 1.5 eV of the Fermi level it is lowest (0.33) at +0.15 eV."]}, "run_times": {"this_property": ["Our DFT code, r²SCAN single point with density of states (11 atoms, 192 k-points, 1,350-point k-mesh for the density of states): 19 s on 16 vCPUs (AMD EPYC)."]}}